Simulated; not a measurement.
{"formula": "Tl3AsSe3", "space_group": "R3m", "property": "the elastic constants, and the bulk, shear and Young's moduli", "method": {"name": "small strains, starting from the crystal as relaxed in revTPSS", "program": "VASP 6.6.1", "run_in": "revTPSS", "as_run": ["VASP strained the relaxed crystal, in revTPSS."], "in_general": "The cell is strained slightly along each independent direction, its atoms are relaxed, and the elastic constants are read from the stresses, in the ground state's own method and magnetic order. The moduli are Hill's means for a dense polycrystal at 0 K. They say how a perfect crystal gives at first, and nothing of when it yields or breaks. Our DFT code, VASP or ABINIT gives the forces and stresses, and our own scripts fit the constants to them. Outside our DFT code they also relax the atoms, and they correct VASP's stress for its cutoff."}, "notes": ["VASP strained the relaxed crystal, in revTPSS."], "caution": "Some of these results are doubtful; see the notes after them.", "structure": {"cell": {"a": 9.923, "c": 7.046}, "sites": [["Tl", "9b", 0.1294, 0.8706, 0], ["As", "3a", 0, 0, 0.6026], ["Se", "9b", 0.1259, 0.8741, 0.4521]], "relaxed_in": "revTPSS", "starting_structure": "a calculated one from the Materials Project"}, "values": {"bulk_modulus_in_GPa": null, "shear_modulus_in_GPa": null, "Young's_modulus_in_GPa": null}, "notes_on_the_results": {"notes": ["Stiffness: no reliable result. Two cells with opposite strains lie on average 0.05 meV per atom lower than they would if their stress were linear in the strain, so the stresses give no reliable elastic constants. That happens where the atoms are about to shift off their places, and any strain of that kind tips them.", "A linear fit to the stresses all the same gives, in GPa, C₁₁ = 27.8, C₁₂ = 19.4, C₁₃ = 18.4, C₃₃ = 37.9, C₄₄ = 8.0, C₁₄ = 1.8 (atoms relaxed under strains of about 1%, x along a and y in the plane of a and b). Hill's mean of those gives a bulk modulus of 22.7 GPa and a shear modulus of 5.9 GPa. These numbers may be far off, and don't count as results."]}, "run_times": {"this_calculation": ["The learned potential PET-OMat, finite-difference Hessian to precondition DFT's relaxation, 5 runs (7 atoms): 14 to 17 s each on 4 vCPUs (AMD EPYC), summing to 77 s.", "VASP, revTPSS relaxation in a fixed cell for the elastic constants, 5 runs (7 atoms, 7×7×7 k-mesh): from 2.7 min (2 steps) to 21 min (10 steps) on 16 vCPUs, summing to 71 min.", "VASP, revTPSS single point for the elastic constants (7 atoms, 7×7×7 k-mesh): 3.5 min on 4 vCPUs (AMD EPYC).", "Together these used 19 vCPU-hours."]}}